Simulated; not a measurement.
{"formula": "Li2IrPdN", "space_group": "P4/mmm", "property": "plasma frequency and Fermi velocity", "method": {"name": "r²SCAN", "program": "The DFT code and BoltzTraP2 26.3.1", "known_error": "In our tests on 28 metals, its plasma frequencies missed the measured ones by 13% in the median and were mostly too high, most of all in the magnets Fe and FeSn, at 1.7 and 2.6 times the measured."}, "notes": ["BoltzTraP2 interpolated the bands from 308 irreducible k-points. The sums over the Fermi surface are at 300 K, without spin–orbit coupling. The plasma frequency is Drude's, unscreened. All electrons are taken to have one mean free path λ, which isn't calculated. Correlations that make electrons heavier are left out."], "values": {"plasma_frequency_eV": 6.34, "rms_fermi_velocity_1e5_m_per_s": 8.46, "resistivity_times_mean_free_path_1e-16_ohm_m2": 10.6, "lowest_plasma_frequency_eV": 5.16, "highest_plasma_frequency_eV": 8.21, "resistivity_times_mean_free_path_along_best_axis_1e-16_ohm_m2": 6.64, "resistivity_times_mean_free_path_along_worst_axis_1e-16_ohm_m2": 15.1}, "structure": {"cell": {"a": 4.009, "c": 3.74}, "sites": [["Li", "2e", 0, 0.5, 0.5], ["Ir", "1a", 0, 0, 0], ["Pd", "1c", 0.5, 0.5, 0], ["N", "1b", 0, 0, 0.5]], "relaxed_in": "r²SCAN", "starting_structure": "a calculated one from the Alexandria database"}, "ground_state": {"method": "r²SCAN", "program": "dft", "energy_above_hull_meV_per_atom": 20, "magnetic_order": "none"}, "notes_on_the_results": {"notes": ["The plasma frequency is 5.16 eV in the ab plane and 8.21 along c, with a root mean square of 6.34. On their own k-mesh, these sums have 0.26 states per eV and atom at the Fermi level.", "The resistivity times λ is 15.1 × 10⁻¹⁶ Ω m² in the ab plane and 6.64 along c, with a harmonic mean of 10.6."]}, "run_times": {"this_property": ["r²SCAN single point with band energies, 3 runs (5 atoms, 686 k-points): from 10 s (bands at 125 k-points) to 16 s (bands at 308 k-points) on 4 vCPUs (Intel Xeon), summing to 40 s.", "BoltzTraP2, band interpolation and Boltzmann transport, 2 runs (5 atoms, 5 bands): 11 s (308 irreducible k-points) and 15 s (125 irreducible k-points) on 4 vCPUs (Intel Xeon).", "Together these used 4.4 vCPU-minutes."]}}